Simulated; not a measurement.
{"material": "amorphous Al₇₆B₁₅Si₉ oxide", "family": "silicate glasses and oxynitrides", "design": {"base": "Al", "second": "Si", "second_percent": 9, "third": "B", "third_percent": 15, "fourth": null, "fourth_percent": 0, "nitrogen": 0}, "nominal_atomic_percent": {"Al": 29.86, "B": 5.89, "O": 60.71, "Si": 3.54}, "method": "One cell of this glass, which learned potentials quenched from the melt and DFT then relaxed. One cell's values scatter about the glass's. Springs kept the hot anions from pairing. So fast a quench leaves more disorder than a real glass has, and the composition may really crystallise or unmix. VASP then calculated the cells in r²SCAN+rVV10 at one k-point, without spin. A cell counts as relaxed if no force is over 0.15 eV/Å. A learned potential proposes how the ions follow a strain or a field, and directions in which it slides are pinned. That can leave one cell's modulus a fifth too high. The moduli are Voigt's averages, an upper bound. Neighbours are counted within 1.32 times the cation's usual distance to its three nearest anions, and their means are over the cations. The mean bond length averages each kind of bond's median. The formation energy is from the elements' crystals and molecules, whose runs had their own cutoff and k-meshes, with no correction. The electrons' responses are plain r²SCAN's. The spectrum is of independent electrons on a finer mesh, with the empty bands raised by HSE06's shift. Tauc's line is fitted where α is 30,000 to 200,000 per cm, and no gap is given where it ends well below the cells' lowest transitions. The index is at 633 nm, from ε∞ in a finite field, with that spectrum's dispersion.", "check_against_measurements": {"summary": "Against measurements on dense films and bulk glasses of oxides and oxynitrides, this method's mean error, and its root-mean-square error in a change, were: density 1% low and 5% (45 cases); Young's modulus 18% low and 21% (29 cases); index 1% high and 3% (34 cases); dielectric constant κ 3% low and 37% (76 cases); Tauc gap 13% low and 23% (31 cases, and 1 with no value). Over amorphous materials of all sorts, they were 1% high and 2% for 50 bond lengths, and 1% high and 13% for 53 coordination numbers. No formation energy or thermal conductivity was compared.", "properties": {"density": {"bar": "met", "least_change_taken_as_resolved": "12%"}, "Young's modulus": {"bar": "missed, with an error in a change of 21% (23% among films), against a bar of 11% and 64% for predicting no change", "least_change_taken_as_resolved": "26%"}, "refractive index": {"bar": "missed, with an error in a change of 4.1% among films, against a bar of 3.5% and 19% for predicting no change", "least_change_taken_as_resolved": "7%"}, "dielectric constant κ": {"bar": "missed, with an error in a change of 37% (45% among films), against a bar of 15% and 90% for predicting no change", "least_change_taken_as_resolved": "45%"}, "Tauc gap": {"bar": "missed, with an error in a change of 23%, against a bar of 9% and 39% for predicting no change", "least_change_taken_as_resolved": "26%"}, "mean bond length": {"bar": "missed, with an error in a change of 2.7% among films, against a bar of 2% and 22% for predicting no change", "least_change_taken_as_resolved": "4%"}, "mean coordination number": {"bar": "missed, with an error in a change of 13% (15% among films), against a bar of 10% and 69% for predicting no change", "least_change_taken_as_resolved": "17%"}}}, "atoms_in_the_cell": {"Al": 30, "B": 6, "O": 62, "Si": 4}, "density_g_per_cm3": 2.84, "youngs_modulus_gpa": 102.513, "mean_coordination": 4.2, "mean_bond_length_angstrom": 1.739, "formation_energy_ev_per_atom": -3.062, "static_dielectric_constant": 7.705, "refractive_index": 1.619, "tauc_gap_ev": 5.745, "bulk_modulus_gpa": 74.358, "shear_modulus_gpa": 40.352, "electronic_dielectric_constant": 2.587, "hse06_gap_between_levels_at_gamma_ev": 5.38, "failures": [], "structure_from_the_learned_potential": {"cubic_cell_side_angstrom": 10.493, "positions_angstrom": {"Al": [[7.288, 5.907, 1.733], [6.521, 5.291, 7.273], [3.384, 6.726, 4.425], [6.088, 8.024, 5.47], [8.645, 4.853, 9.5], [9.441, 1.984, 8.199], [8.869, 8.464, 4.457], [4.627, 3.004, 8.257], [2.488, 9.865, 0.552], [7.159, 2.939, 10.399], [8.747, 9.455, 9.477], [10.146, 5.496, 1.287], [4.927, 7.391, 0.182], [2.509, 6.74, 1.058], [5.768, 9.017, 8.236], [1.032, 7.916, 9.152], [1.45, 5.004, 9.377], [1.226, 7.569, 6.023], [9.154, 7.103, 7.299], [5.857, 8.43, 2.944], [1.961, 1.054, 2.998], [3.353, 4.956, 6.575], [2.704, 10.182, 7.911], [9.859, 8.226, 1.211], [1.793, 0.126, 5.51], [1.585, 2.779, 7.317], [5.487, 0.633, 9.666], [0.994, 8.755, 3.13], [8.048, 10.119, 7.132], [5.368, 4.252, 4.026]], "B": [[4.471, 10.456, 1.847], [3.379, 2.524, 4.889], [8.11, 4.636, 4.162], [9.584, 3.166, 5.477], [4.376, 5.539, 1.907], [10.476, 2.718, 2.087]], "O": [[8.186, 0.316, 3.062], [2.031, 3.848, 0.093], [0.625, 2.403, 8.913], [3.495, 8.253, 0.831], [9.765, 8.421, 3.008], [4.176, 5.792, 0.573], [2.605, 6.462, 6.086], [7.028, 3.714, 6.794], [4.326, 2.877, 4.028], [4.462, 0.202, 0.494], [7.825, 1.411, 7.22], [5.508, 4.973, 2.392], [9.769, 7.518, 5.631], [0.858, 6.672, 1.681], [5.683, 2.418, 9.562], [6.315, 9.356, 6.603], [8.714, 9.765, 0.779], [4.424, 10.228, 8.408], [2.012, 9.385, 9.297], [2.125, 9.154, 6.47], [6.612, 6.642, 6.266], [8.35, 8.526, 7.921], [8.797, 6.676, 1.092], [3.171, 10.449, 2.336], [6.868, 10.08, 9.21], [7.338, 4.682, 0.304], [4.418, 5.313, 5.05], [1.793, 0.99, 7.031], [10.012, 8.248, 9.919], [10.237, 2.908, 6.693], [2.829, 3.269, 5.933], [2.78, 1.302, 4.618], [0.449, 7.205, 7.662], [1.151, 2.541, 2.751], [1.057, 9.182, 1.428], [7.021, 3.846, 4.26], [9.217, 4.392, 5.029], [7.294, 1.528, 0.874], [1.963, 1.106, 0.414], [4.777, 4.715, 7.755], [9.865, 1.584, 1.534], [3.088, 2.312, 8.761], [4.734, 7.929, 4.288], [6.144, 7.372, 1.538], [5.543, 10.046, 2.504], [2.024, 6.612, 9.802], [0.986, 10.325, 3.978], [7.182, 8.302, 4.095], [8.121, 5.663, 3.286], [8.184, 5.77, 8.095], [1.825, 7.718, 4.23], [9.347, 2.058, 4.684], [5.462, 7.57, 9.077], [8.74, 10.066, 5.426], [1.95, 4.511, 7.78], [3.343, 6.061, 2.666], [5.126, 1.987, 6.926], [6.778, 1.394, 5.0], [9.892, 3.924, 1.918], [9.429, 0.215, 8.434], [10.272, 5.18, 9.968], [8.493, 3.093, 9.238]], "Si": [[8.236, 0.904, 4.533], [8.515, 0.712, 1.537], [6.628, 2.211, 6.419], [1.92, 2.368, 9.959]]}}, "structure_relaxed_by_dft": {"cubic_cell_side_angstrom": 10.498, "positions_angstrom": {"Al": [[7.286, 5.916, 1.736], [6.525, 5.286, 7.257], [3.386, 6.722, 4.435], [6.092, 8.029, 5.471], [8.642, 4.856, 9.499], [9.44, 1.988, 8.199], [8.873, 8.46, 4.457], [4.625, 3.0, 8.252], [2.486, 9.872, 0.556], [7.153, 2.942, 10.4], [8.759, 9.453, 9.475], [10.139, 5.502, 1.291], [4.925, 7.401, 0.179], [2.506, 6.743, 1.068], [5.761, 9.024, 8.238], [1.037, 7.915, 9.154], [1.441, 5.011, 9.385], [1.229, 7.568, 6.031], [9.165, 7.098, 7.299], [5.861, 8.441, 2.947], [1.96, 1.042, 3.032], [3.353, 4.961, 6.583], [2.703, 10.193, 7.93], [9.864, 8.231, 1.211], [1.789, 0.12, 5.533], [1.583, 2.786, 7.324], [5.503, 0.631, 9.68], [0.993, 8.748, 3.137], [8.059, 10.119, 7.135], [5.385, 4.244, 4.035]], "B": [[4.476, 10.473, 1.854], [3.388, 2.524, 4.907], [8.131, 4.647, 4.152], [9.598, 3.167, 5.473], [4.381, 5.546, 1.919], [10.478, 2.721, 2.084]], "O": [[8.202, 0.325, 3.053], [2.015, 3.853, 0.099], [0.614, 2.417, 8.918], [3.494, 8.26, 0.839], [9.769, 8.43, 3.008], [4.178, 5.803, 0.581], [2.623, 6.477, 6.103], [7.029, 3.716, 6.761], [4.337, 2.871, 4.042], [4.471, 0.2, 0.495], [7.822, 1.408, 7.223], [5.521, 4.997, 2.408], [9.783, 7.526, 5.634], [0.854, 6.673, 1.682], [5.687, 2.414, 9.548], [6.326, 9.357, 6.608], [8.721, 9.77, 0.771], [4.427, 10.239, 8.417], [2.018, 9.379, 9.309], [2.116, 9.157, 6.491], [6.62, 6.637, 6.249], [8.376, 8.528, 7.917], [8.795, 6.688, 1.091], [3.171, 10.475, 2.34], [6.873, 10.072, 9.214], [7.343, 4.685, 0.309], [4.415, 5.3, 5.05], [1.789, 0.992, 7.048], [10.027, 8.255, 9.925], [10.242, 2.909, 6.697], [2.831, 3.275, 5.95], [2.772, 1.302, 4.644], [0.454, 7.192, 7.671], [1.147, 2.519, 2.75], [1.061, 9.189, 1.439], [7.046, 3.841, 4.225], [9.237, 4.398, 5.022], [7.285, 1.519, 0.858], [1.966, 1.098, 0.391], [4.789, 4.712, 7.752], [9.858, 1.599, 1.503], [3.081, 2.329, 8.759], [4.741, 7.922, 4.289], [6.141, 7.385, 1.537], [5.542, 10.059, 2.523], [2.022, 6.615, 9.819], [0.99, 10.315, 3.997], [7.184, 8.317, 4.099], [8.129, 5.693, 3.29], [8.184, 5.765, 8.086], [1.829, 7.715, 4.238], [9.358, 2.057, 4.684], [5.453, 7.57, 9.072], [8.743, 10.063, 5.424], [1.947, 4.523, 7.788], [3.337, 6.067, 2.674], [5.119, 1.987, 6.915], [6.786, 1.392, 4.993], [9.901, 3.935, 1.939], [9.431, 0.222, 8.439], [10.267, 5.181, 9.977], [8.486, 3.098, 9.237]], "Si": [[8.248, 0.901, 4.53], [8.516, 0.713, 1.525], [6.626, 2.202, 6.414], [1.912, 2.374, 9.962]]}}, "run_times": ["melt and quench on the learned potential PET-MAD-S 1.6 (with VASP's single points, to correct its pressure), 6 runs (99 to 102 atoms): 4,370 to 7,529 s each on 4 vCPUs (AMD EPYC).", "r²SCAN+rVV10 relaxation in VASP, 6 runs (99 to 102 atoms): 259 to 425 s each on 16 vCPUs (AMD EPYC, Intel Xeon).", "r²SCAN response to a field in VASP, 4 runs (99 to 102 atoms): 606 to 972 s each on 16 vCPUs (AMD EPYC, Intel Xeon).", "r²SCAN+rVV10 force constants in VASP, 4 runs (99 to 102 atoms): 427 to 769 s each on 16 vCPUs (AMD EPYC).", "r²SCAN+rVV10 elastic constants in VASP, 6 runs (99 to 102 atoms): 474 to 1,061 s each on 16 vCPUs (AMD EPYC, Intel Xeon).", "HSE06 levels in VASP, 4 runs (99 to 102 atoms): 95 to 175 s each on 16 vCPUs (AMD EPYC).", "r²SCAN optical spectrum in VASP, 4 runs (99 to 102 atoms): 353 to 660 s each on 16 vCPUs (AMD EPYC)."]}